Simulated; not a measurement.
{"formula": "SrLa8Ir4", "space_group": "C2/m", "property": "relaxed structure and formation energy", "method": {"name": "r²SCAN", "program": "our DFT code", "known_error": "On alloys and other crystals with few anions or none in our tests, it missed measured formation enthalpies by 0.05 eV per atom and volumes by 1.5% on average. Its competing phases and elements may have used any of our builds. Put on one zero, their energies agreed within 0.13 meV per atom in nine of ten, but about one magnetic run in fifty ended in another state."}, "notes": ["The values with spin–orbit coupling rest on a further run, with no atom moved. All the others leave it out. In our tests on six compounds, our DFT code and VASP differed by 0.01 eV per atom on average in the coupling's effect on the formation energy.", "The hull is built from a list of measured and predicted phases of these elements, in the same method. Most of those were relaxed by a learned potential and then loosely by DFT, which in a few left the potential's cell as it was.", "In our tests the cohesive energies of 22 transition metals missed by 0.4 eV per atom on average, and a compound carries its elements' errors in proportion.", "The states at the Fermi level are averaged over about 0.1 eV.", "A label such as La1 counts that element's sites, in the structure's order.", "The formation energy is relative to fcc Sr (ferromagnetic in r²SCAN, unlike the real metal; the moments lower that metal by about 8 meV per Sr atom), double hcp La and fcc Ir.", "Our list of phases has no other structure of this formula, so none was compared."], "values": {"formation_energy_eV_per_atom": -0.627, "energy_above_hull_meV_per_atom": 5, "cohesive_energy_eV_per_atom": 5.38, "band_gap_eV": 0.0, "states_at_fermi_level_per_eV_per_atom": 0.81, "unenhanced_sommerfeld_coefficient_mJ_per_K2_per_mol_of_atoms": 1.92, "density_g_per_cm3": 7.0, "volume_Å3_per_atom": 35.9, "magnetic_order": "none", "formation_energy_with_spin_orbit_eV_per_atom": -0.601, "band_gap_with_spin_orbit_eV": 0.0, "states_at_fermi_level_with_spin_orbit_per_eV_per_atom": 0.84, "dimensions_of_bonding": 3, "is_polar": false, "nearest_neighbours_Å": {"La–Ir": 2.87, "Sr–La": 4.26}, "neighbours": {"Sr": "10 La (4 at 4.26, 4 at 4.37 and 2 at 4.46 Å) and 2 Sr at 4.30 Å", "La1": "3 Ir (2 at 2.87 and 1 at 2.90 Å), 11 La at 3.81 to 4.30 Å and 1 Sr at 4.46 Å", "La2 and La3": "3 Ir at 2.88 to 2.92 Å, 9 La at 3.81 to 4.30 Å and 2 Sr at 4.26 to 4.37 Å", "La4": "3 Ir (2 at 2.88 and 1 at 2.90 Å) and 1 La at 3.82 Å", "Ir1 and Ir2": "6 La at 2.87 to 2.92 Å [octahedron, angles 83 to 97°]"}, "lowest_mixture_of_other_formulas": [{"formula": "La2Ir", "space_group": "Pnma", "share_of_atoms": 0.923, "formation_energy_eV_per_atom": -0.685, "structure_is_from": "Alexandria"}, {"formula": "Sr", "share_of_atoms": 0.077}], "energy_above_that_mixture_meV_per_atom": 5}, "structure": {"cell": {"a": 20.738, "b": 4.298, "c": 14.174, "beta": 132.36}, "sites": [["Sr", "2a", 0, 0, 0], ["La", "4i", 0.0428, 0, 0.7312], ["La", "4i", 0.2882, 0, 0.9316], ["La", "4i", 0.3356, 0, 0.6491], ["La", "4i", 0.3591, 0, 0.4039], ["Ir", "4i", 0.146, 0, 0.4664], ["Ir", "4i", 0.3364, 0, 0.1786]], "relaxed_in": "r²SCAN", "before_relaxation": {"source": "a calculated one from the Alexandria database", "space_group": "C2/m", "cell": {"a": 20.598, "b": 4.292, "c": 13.979, "beta": 131.43}, "sites": [["Sr", "2a", 0, 0, 0], ["La", "4i", 0.0423, 0, 0.7358], ["La", "4i", 0.2878, 0, 0.9284], ["La", "4i", 0.3325, 0, 0.6511], ["La", "4i", 0.3648, 0, 0.4091], ["Ir", "4i", 0.1448, 0, 0.4625], ["Ir", "4i", 0.3366, 0, 0.1769]]}}, "notes_on_the_results": {"notes": ["DFT reaches this structure both by itself and after a learned potential has taken the relaxation's first steps. No distortion of lower symmetry was looked for, except any that an order of spins or orbitals brings, so the crystal may be unstable against one.", "No lower state came from starting with parallel spins."]}, "run_times": {"relaxation_and_ground_state": ["The learned potential PET-MAD, first guess at the structure, which DFT may not use (13 atoms): 19 s on 4 vCPUs (AMD EPYC).", "Our DFT code, r²SCAN single point, 3 runs (13 atoms): from 30 s (81 k-points, light settings) to 1.8 min (24 k-points, spin-polarised) on 4 vCPUs (AMD EPYC), summing to 3.8 min.", "Our DFT code, r²SCAN single point, 2 runs (13 atoms, 81 k-points, spin-polarised, light settings): 24 s each on 16 vCPUs (AMD EPYC).", "Our DFT code, r²SCAN relaxation, 7 runs (13 atoms): from 20 s (81 k-points, 4 steps) to 3.5 min (81 k-points, spin-polarised, 7 steps) on 16 vCPUs (AMD EPYC), summing to 13 min.", "Our DFT code, r²SCAN single point with band energies (13 atoms, 96 k-points, bands at 168 k-points): 37 s on 16 vCPUs (AMD EPYC).", "Our DFT code, r²SCAN single point with density of states (13 atoms, 48 k-points, 384-point k-mesh for the density of states): 28 s on 16 vCPUs (AMD EPYC).", "Our DFT code, r²SCAN+SOC single point with density of states (13 atoms, 48 k-points, 384-point k-mesh for the density of states): 1.9 min on 16 vCPUs (AMD EPYC).", "Together these used 4.7 vCPU-hours."]}}